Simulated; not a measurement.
{"formula": "In2AlAs3", "space_group": "I-4m2", "property": "point defect", "of": {"defect": "interstitial H"}, "method": {"name": "r²SCAN+rVV10 supercell at one k-point, searched from several starting structures in PBEsol, corrected for its size, and set against HSE06's band edges", "program": "VASP 6.6.1, with our DFT code for the band edges and the permittivity, and pydefect 0.10.1 for the correction", "known_error": "Hydrogen's levels were 0.07 eV from measured ones on average in eight semiconductors; formation energies were 0.5 eV off for Schottky and Frenkel pairs, nearly all in halides, and a like calculation of neutral oxygen vacancies was 0.8 eV off."}, "notes": ["Charges from +1 to −1 were calculated, in a supercell of 54 atoms whose images lie 12.6 Å apart. There, at one mean-value k-point, away from Γ, VASP relaxed twelve defect structures with PBEsol, and then, with r²SCAN+rVV10, the best at each charge that the defect held. A relaxation stops, often at its first step in the second functional, once it is predicted to gain under 4 meV more in the first or 8 meV in the second, and that gain is counted. One that runs out of steps may have up to 50 meV left. The size correction (after Kumagai and Oba) uses a static permittivity of 12.9 to 13.2 by axis.", "H₂ is taken as no richer than at 1000 K and 1 bar, and all else is at 0 K.", "Only its likeliest places were calculated, so a lower one may have been missed. Only the nearest neighbours are listed, so longer bonds may be left out."], "caution": "The crystal's structure or ground state is in some doubt; see the notes after the results.", "values": {"host_band_gap_eV": 1.12, "stable_charges": [1, -1], "transition_levels": [{"charges": "+1/-1", "above_valence_band_eV": 0.74, "below_conduction_band_eV": 0.38}], "formation_energy_with_fermi_level_at_valence_band_top_eV": {"+1": 1.17, "-1": 2.66}, "formation_energy_with_fermi_level_in_mid_gap_eV": 1.73, "growth_for_these_energies": {"favours_the_defect": "most", "chemical_potentials_from_elements_at_0_K_eV": {"H": -0.71}, "in_equilibrium_with": ["H₂ gas at 1000 K and 1 bar"]}}, "structure": {"cell": {"a": 4.196, "c": 17.837}, "sites": [["In", "4e", 0, 0, 0.3374], ["Al", "2a", 0, 0, 0], ["As", "2c", 0, 0.5, 0.25], ["As", "4f", 0, 0.5, 0.5742]], "relaxed_in": "r²SCAN+rVV10", "starting_structure": "a calculated one, made by putting other elements into a structure from the Materials Project or the Crystallography Open Database and relaxing it with the learned potential PET-OMat"}, "ground_state": {"method": "r²SCAN+rVV10", "program": "our DFT code", "energy_above_hull_meV_per_atom": 13, "magnetic_order": "none"}, "notes_on_the_results": {"notes": ["Aligned by the mean electrostatic potential, HSE06's valence-band top lies 0.17 eV below r²SCAN+rVV10's, and its conduction-band bottom 0.12 eV above r²SCAN+rVV10's, whose gap is 0.83 eV with the supercell's settings. Unless it is said below, a deep level stays put while those edges move, so its depth changes by that edge's shift.", "The level (+1/−1) takes more than one electron at once (negative U), and there the charge 0 lies 0.37 eV higher by a hydrogen-like estimate.", "At a charge of +1, it has 1 As at 1.49 Å. At a charge of −1, it has 1 Al at 1.64 Å.", "The remaining notes are on the crystal's structure and ground state.", "At its size, the gap in r²SCAN+rVV10 is typically 20 to 40% too narrow, by our tests, and can be under half the real one."]}, "run_times": {"this_property": ["Our DFT code, r²SCAN single point, 2 runs (6 atoms): 9 s (243 k-points) and 10 s (64 k-points) on 4 vCPUs (AMD EPYC).", "Our DFT code, r²SCAN single point with band energies, 2 runs (6 atoms, 144 k-points): 7 s (bands at 3 k-points) and 16 s (bands at 87 k-points) on 4 vCPUs (AMD EPYC).", "Our DFT code, HSE06 single point (6 atoms, 147 k-points): 22 s on 16 vCPUs (AMD EPYC 9R45).", "Our DFT code, r²SCAN single point with band energies (6 atoms, 147 k-points, bands at 4 k-points): 6 s on 4 vCPUs (AMD EPYC 9R45).", "Our DFT code, r²SCAN DFPT Γ-point phonons, permittivity and Born charges with their ground state (6 atoms, 144 k-points, 576-point k-mesh for the density and further k-points of its own for the field's response): 3.1 min on 4 vCPUs (Intel Xeon 6975P-C).", "pydefect, finite-size charge corrections, 16 runs: 2 to 3 s each on 4 vCPUs (AMD EPYC), summing to 46 s.", "Its runs, timed or not, include those on the perfect crystal, and any on an element, but not those behind its hull of competing phases."]}}